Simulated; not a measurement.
{"formula": "Ba3CaIr2O9", "space_group": "P-3m1", "property": "surface energy and work function", "of": {"face": "(1 0 -1 0)", "terminations": ["2 O, with BaIr at 0.78 Å beneath it as cut", "BaCaO, with 2 O at 0.90 Å beneath it as cut"]}, "method": {"name": "r²SCAN on a slab", "program": "dft", "known_error": "In our r²SCAN tests on four faces of Fe and Ni, work functions were 0.25 to 1.0 eV too low, and Fe's mean surface energy matched measurement; other magnets' are untested."}, "notes": ["The slab was started in the crystal's magnetic order, and no other was tried at the face.", "The surface stress is rough: in our test on one face of a metal, it went from 0.8 to 1.9 N/m with the mesh and the thickness.", "The moments are sizes, for each element's outermost atoms, however deep those lie. Each is within a sphere whose radius is about 0.4 of its atom's shortest bond, so a change in that bond at the face changes the value by that alone.", "The cut breaks 24.0 Ba–O (2.88 to 2.93 Å), 7.2 Ca–O (2.24 Å) and 2.4 Ir–O (2.03 Å) bonds per nm², for the two new faces together.", "The slab's two sides differ, so its energy and stress are their means, and any pair of numbers is in the order of the terminations.", "The slab is bare and stoichiometric. A learned potential (PET-OMat) chose its cut and starting positions, from which r²SCAN relaxed it, with its middle held. A reconstruction may have been missed, and no other thickness was tried.", "The values leave out spin–orbit coupling.", "The remaining notes are on the crystal's structure and ground state.", "Without a U, r²SCAN can turn an insulating oxide or halide with moments into a metal.", "The magnetic orders were compared without spin–orbit coupling, which is strong on Ir, and can change which is lowest.", "r²SCAN can give a metal moments that are too large, or that the real one lacks, and can choose the wrong order."], "caution": "Some of these results are doubtful; see the notes after them.", "values": {"mean_surface_energy_J_per_m2": 1.46, "work_function_eV": [4.86, 1.32], "mean_tensile_surface_stress_averaged_over_directions_N_per_m": 0.6, "outer_atoms_move_out_from_slab_middle_A": [{"O": -0.08}, {"Ba": -0.3, "Ca": -0.11, "O": -0.17}], "moment_within_spheres_of_topmost_atoms_μB": [{"Ir": 0.76}, {"Ir": 0.73}], "their_moment_within_spheres_in_the_crystal_μB": [{"Ir": 0.8}, {"Ir": 0.8}]}, "structure": {"cell": {"a": 5.826, "c": 7.165}, "sites": [["Ba", "1a", 0, 0, 0], ["Ba", "2d", "1/3", "2/3", 0.3349], ["Ca", "1b", 0, 0, 0.5], ["Ir", "2d", "1/3", "2/3", 0.8416], ["O", "3e", 0.5, 0, 0], ["O", "6i", 0.1787, 0.8213, 0.6861]], "relaxed_in": "r²SCAN", "starting_structure": "a calculated one from the Materials Project", "slab": {"atoms": 90, "thickness_A": 15.1, "surface_cell": {"a": 5.83, "b": 14.33, "gamma": 90.0}}}, "ground_state": {"method": "r²SCAN", "program": "dft", "energy_above_hull_meV_per_atom": 2, "magnetic_order": "antiferromagnetic", "kind_of_order_is_decided_in_this_method": false}, "notes_on_the_results": {"notes": ["Those differ slightly, which adds to the error of any difference between the runs, and can by itself fail a check.", "Another cut of this face gives 1.28 J/m², as the mean of its two sides.", "Another cut of this face gives 1.37 J/m², as the mean of its two sides.", "Another cut of this face gives 1.54 J/m².", "The remaining notes are on the crystal's structure and ground state.", "The magnetic order is undecided, since the lowest states are too close to rank with confidence.", "The Ir ions lie on a symmetry axis and, by a rough count from the net moment, may have their d level partly filled, and no run started from a Jahn–Teller distortion that alternates from ion to ion. So r²SCAN could have missed a gap that needs such a distortion, or an order of the orbitals or charges.", "Spin–orbit coupling takes the ground state's density of states at the Fermi level from 0.16 to 0.21 per eV per atom.", "By the formula's charges, its Ir has four 5d electrons, and in an octahedron spin–orbit coupling usually leaves such an ion with no moment (J = 0). So the real crystal may well have no moments on Ir, and no order of them. In our tests K₂OsBr₆ and Ba₂YIrO₆ kept their moments even with the coupling, though both are really non-magnetic (Warzanowski et al., doi:10.1103/PhysRevB.108.125120, 2023; and Hammerath et al., arXiv:1707.06027, 2017)."]}, "run_times": {"this_property": ["The learned potential PET-OMat, first guess at the structure, which DFT may not use (30 atoms): 12 s on 4 vCPUs (AMD EPYC).", "The learned potential PET-OMat, screening and relaxations of candidate slabs, 4 runs: from 87 s (at most 96 atoms, 1 face) to 7.6 min (at most 164 atoms, 6 faces) on 16 vCPUs, summing to 16 min.", "r²SCAN relaxation in a fixed cell (120 atoms, 14 k-points, spin-polarised, cell with vacuum, 9 steps): 9.3 min on 32 vCPUs (Intel Xeon).", "r²SCAN relaxation in a fixed cell, 5 runs (spin-polarised, cell with vacuum): from 3.7 min (60 atoms, 28 k-points, 6 steps) to 16 min (90 atoms, 21 k-points, 9 steps) on 16 vCPUs, summing to 45 min.", "r²SCAN single point, 10 runs (spin-polarised): from 21 s (30 atoms, 500 k-points) to 15 min (90 atoms, 40 k-points, cell with vacuum) on 16 vCPUs, summing to 58 min.", "r²SCAN relaxation in a fixed cell (30 atoms, 49 k-points, spin-polarised, cell with vacuum, 6 steps): 7.7 min on 16 vCPUs (Intel Xeon).", "r²SCAN single point (30 atoms, 100 k-points, spin-polarised, cell with vacuum): 6.9 min on 16 vCPUs (AMD EPYC).", "Together these used 41 vCPU-hours.", "These runs were for 7 cuts of its faces together."]}}